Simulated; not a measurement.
{"formula": "SrGa4O7", "space_group": "C2/c", "property": "electronic permittivity and Born charges", "method": {"name": "HSE06 perturbation theory, with the ions held, on the structure from r²SCAN", "program": "dft", "known_error": "In our tests of HSE06 on 19 crystals without moments, the electronic permittivity was typically 2% from the measured one, and at worst 35% too low."}, "notes": ["The indices and the reflectance, at normal incidence, hold well below the gap and above the vibrations, and the polarisability is by Clausius and Mossotti's relation. A single permittivity is a mean over directions, and the single index and the reflectance follow from the mean electronic permittivity. The principal indices are listed lowest first, and the birefringence is their spread.", "Tensors have x along a and y in the plane of a and b, and a Born tensor is that of the atom at its site's listed position, with a row for each direction of the field. An element's sites are numbered in the structure's order.", "The structure's stability wasn't tested in HSE06.", "The remaining notes are on the crystal's structure and ground state.", "The gap in r²SCAN is typically 20 to 30% too narrow, by our tests."], "structure": {"cell": {"a": 13.488, "b": 9.214, "c": 5.712, "beta": 105.81}, "sites": [["Sr", "4e", 0, 0.1869, 0.25], ["Ga", "8f", 0.1195, 0.4396, 0.7595], ["Ga", "8f", 0.1684, 0.0881, 0.7971], ["O", "4e", 0, 0.4651, 0.25], ["O", "8f", 0.1163, 0.0456, 0.053], ["O", "8f", 0.1205, 0.2576, 0.6466], ["O", "8f", 0.1887, 0.4375, 0.0946]], "relaxed_in": "r²SCAN", "starting_structure": "a measured one from the Crystallography Open Database"}, "values": {"electronic_permittivity": 2.96, "refractive_index": 1.72, "principal_refractive_indices": [1.706, 1.716, 1.743], "birefringence": 0.037, "reflectance_below_the_gap": 0.07, "electronic_polarisability_Å3_per_formula_unit": 16.1, "electronic_permittivity_tensor": [[2.92, 0, 0.03], [0, 2.95, 0], [0.03, 0, 3.03]], "born_charges_e": [{"site": "Sr", "mean": 2.46, "tensor": [[2.28, 0, 0.1], [0, 2.49, 0], [0.14, 0, 2.6]]}, {"site": "Ga1", "mean": 2.79, "tensor": [[2.77, -0.12, -0.03], [0.01, 2.71, 0.15], [-0.04, -0.18, 2.9]]}, {"site": "Ga2", "mean": 2.73, "tensor": [[2.66, -0.24, 0.08], [-0.11, 2.7, -0.31], [0.08, 0.04, 2.83]]}, {"site": "O1", "mean": -1.93, "tensor": [[-2.41, 0, -0.11], [0, -1.75, 0], [-0.12, 0, -1.63]]}, {"site": "O2", "mean": -1.93, "tensor": [[-1.78, 0.03, 0.34], [0.05, -1.73, 0.34], [0.32, 0.38, -2.29]]}, {"site": "O3", "mean": -1.89, "tensor": [[-1.29, 0.22, -0.21], [0.22, -2.62, 0.03], [-0.21, -0.02, -1.75]]}, {"site": "O4", "mean": -1.97, "tensor": [[-2.29, 0.43, -0.17], [0.36, -1.43, -0.27], [-0.15, -0.21, -2.18]]}]}, "ground_state": {"method": "r²SCAN", "program": "dft", "energy_above_hull_meV_per_atom": 4, "magnetic_order": "none"}, "notes_on_the_results": {"notes": ["The field's k-mesh was a little too coarse. So the response is corrected by two thirds of the change that r²SCAN shows from that mesh to a converged one, since HSE06's electronic permittivity changed by about that share in our tests. Uncorrected, its mean is 2.94."]}, "run_times": {"this_property": ["HSE06 single point (24 atoms, 9 k-points): 50 s on 16 vCPUs (AMD EPYC).", "HSE06 DFPT permittivity and Born charges with their ground state (24 atoms, 9 k-points): 9.5 min on 16 vCPUs (Intel Xeon).", "r²SCAN DFPT permittivity and Born charges with their ground state, 2 runs (24 atoms): 78 s (9 k-points) and 3.2 min (32 k-points, 192-point k-mesh for the field's response in a reduced basis) on 16 vCPUs.", "Together these used 4.0 vCPU-hours."]}}